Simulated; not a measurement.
{"formula": "Mo5Mn", "space_group": "Cmmm", "property": "plasma frequency and Fermi velocity", "method": {"name": "r²SCAN", "program": "The DFT code and BoltzTraP2 26.3.1", "known_error": "In our tests on 28 metals, its plasma frequencies missed the measured ones by 13% in the median and were mostly too high, most of all in the magnets Fe and FeSn, at 1.7 and 2.6 times the measured."}, "notes": ["BoltzTraP2 interpolated the bands from 908 irreducible k-points. The sums over the Fermi surface are at 300 K, without spin–orbit coupling. The plasma frequency is Drude's, unscreened. All electrons are taken to have one mean free path λ, which isn't calculated. Correlations that make electrons heavier are left out.", "These are the figures of the magnetic order that is given, and can change much with that order.", "The remaining notes are on the crystal's structure and ground state.", "r²SCAN can give a metal moments that are too large, or that the real one lacks, and can choose the wrong order."], "structure": {"cell": {"a": 4.4, "b": 13.201, "c": 3.15}, "sites": [["Mo", "2a", 0, 0, 0], ["Mo", "4i", 0, 0.3327, 0], ["Mo", "4j", 0, 0.1635, 0.5], ["Mn", "2c", 0.5, 0, 0.5]], "relaxed_in": "r²SCAN", "starting_structure": "a calculated one from the Alexandria database"}, "values": {"plasma_frequency_eV": 5.68, "rms_fermi_velocity_1e5_m_per_s": 5.68, "resistivity_times_mean_free_path_1e-16_ohm_m2": 9.42, "lowest_plasma_frequency_eV": 4.81, "highest_plasma_frequency_eV": 6.12, "resistivity_times_mean_free_path_along_best_axis_1e-16_ohm_m2": 8.0, "resistivity_times_mean_free_path_along_worst_axis_1e-16_ohm_m2": 13.8, "spin_polarisation_of_current_percent": -25}, "ground_state": {"method": "r²SCAN", "program": "dft", "energy_above_hull_meV_per_atom": 67, "magnetic_order": "ferromagnetic"}, "notes_on_the_results": {"notes": ["The plasma frequency is 6.12 eV along a, 6.02 along c and 4.81 along b, with a root mean square of 5.68.", "The resistivity times λ is 8.00 × 10⁻¹⁶ Ω m² along a, 8.29 along c and 13.8 along b, with a harmonic mean of 9.42.", "The mean plasma frequency is 3.47 eV for the majority spin and 4.50 eV for the minority spin, which add in squares. In these sums the two spins have 0.33 and 0.25 states per eV and atom, with root-mean-square velocities of 4.59 and 6.86 × 10⁵ m/s. With one relaxation time, the current's spin polarisation is 25%, in favour of the minority spin."]}, "run_times": {"this_property": ["r²SCAN single point with band energies, 6 runs (6 atoms, 972 k-points, spin-polarised): from 13 s (bands at 149 k-points) to 32 s (bands at 454 k-points) on 16 vCPUs (Intel Xeon), summing to 2.2 min.", "BoltzTraP2, band interpolation and Boltzmann transport, 3 runs (6 atoms, 14 bands): from 11 s (149 irreducible k-points) to 14 s (360 irreducible k-points) on 4 vCPUs (AMD EPYC), summing to 37 s.", "Together these used 38 vCPU-minutes."]}}